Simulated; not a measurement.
{"formula": "PbPdIO6", "space_group": "C2", "property": "magnetic ground state among collinear orders", "method": {"name": "r²SCAN", "program": "dft", "known_error": "On insulators without a U in our tests, it told rightly whether a magnet has a net moment or is an antiferromagnet in 124 of 135, missed measured ordered moments by 0.4 μB on average, and gave an order to 9 of 22 that really have none. Its competing phases and elements may have used any of our builds. Put on one zero, their energies agreed within 0.13 meV per atom in nine of ten, but about one magnetic run in fifty ended in another state."}, "notes": ["The moments are spins alone, and a site's is that within a sphere whose radius is about 0.4 of its atom's shortest bond.", "A label such as O2 counts that element's sites, in the structure's order.", "The values with spin–orbit coupling rest on a further run, with no atom moved and the spins started along c. All the others leave it out."], "caution": "Some of these results are doubtful; see the notes after them.", "values": {"magnetic_order": "antiferromagnetic", "kind_of_order_is_decided_in_this_method": true, "net_moment_μB_per_formula_unit": 0.0, "site_moments_μB": {"Pd": [0.55, -0.55], "O2": [0.12, -0.12]}, "with_spin_orbit": {"sizes_of_spin_moments_μB": {"Pd": 0.54}}, "without_it_on_the_same_k_points": {"sizes_of_spin_moments_μB": {"Pd": 0.55}}, "list_of_orders": [{"order": "the ground state's order (spins opposed in half of the Pd–Pd pairs at 5.27 Å and none at 5.34 Å)", "energy_meV_per_magnetic_atom": -4.1}, {"order": "spins opposed in half of the Pd–Pd pairs at 5.27 Å and all at 5.34 Å", "energy_meV_per_magnetic_atom": -2.5}, {"order": "spins opposed in none of the Pd–Pd pairs at 5.27 Å and all at 5.34 Å", "energy_meV_per_magnetic_atom": -1.4}, {"order": "spins opposed in all of the Pd–Pd pairs at 5.27 Å and all at 5.34 Å", "energy_meV_per_magnetic_atom": -0.2}, {"order": "parallel spins", "energy_meV_per_magnetic_atom": 0}]}, "structure": {"cell": {"a": 5.407, "b": 9.047, "c": 5.339, "beta": 91.32}, "sites": [["Pb", "2a", 0, 0, 0], ["Pd", "2b", 0, 0.6672, 0.5], ["I", "2b", 0, 0.3328, 0.5], ["O", "4c", 0.1262, 0.4941, 0.7009], ["O", "4c", 0.1543, 0.198, 0.7168], ["O", "4c", 0.2037, 0.8248, 0.6902]], "relaxed_in": "r²SCAN", "starting_structure": "a calculated one from the Alexandria database"}, "ground_state": {"method": "r²SCAN", "program": "dft", "energy_above_hull_meV_per_atom": 32}, "notes_on_the_results": {"notes": ["By their coarse meshes of k-points, the list's energies can be several meV off.", "Spins are opposed in half of the Pd–Pd pairs at 5.27 Å and in none at 5.34 Å. The spins form alternating (110) layers, 4.6 Å apart.", "This is the lowest state found from seven collinear starts. The list's distances and energies, per Pd, are from rougher runs with fewer k-points, on the structure relaxed from parallel spins. With the full k-points, and relaxed only where that promised a gain, this state lies 4.1 meV per Pd below parallel spins. Relaxing this order promised next to no gain, so its structure is the one to which the parallel start relaxed. The list leaves out further states, from +1.1 up.", "Without a U, the gap in r²SCAN of a compound with moments on an open d shell can be several times too narrow."]}}